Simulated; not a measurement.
{"formula": "BiWSbO6", "space_group": "C2", "property": "electric field gradients and quadrupole couplings", "method": {"name": "r²SCAN", "program": "dft", "known_error": "In our tests on 74 crystals, 83 quadrupole couplings of various elements lay typically 10% from the measured ones, and within 25% four times in five, though small ones can be far off."}, "notes": ["The gradients are for atoms at rest. Vzz is the tensor's principal value of largest size. A coupling is the size of eQVzz/h, for the isotope's tabulated quadrupole moment Q (Stone, IAEA, INDC(NDS)-0833, 2021, and for Bi arXiv:2503.19488). A site's number counts its element's sites in the structure's order. The gradients are calculated with harder PAW data than usual, which can change the gradients at elements other than Bi by about a tenth.", "Spin–orbit coupling is left out, which can move the gradients at and beside Bi, W and Sb. In our tests it moved some heavy elements' by next to nothing, and Bi's in Bi₂Se₃ by over half.", "The remaining notes are on the crystal's structure and ground state.", "With spin–orbit coupling a gap in r²SCAN is usually too narrow, so it needn't be nearer the real one than the gap without."], "caution": "Some of these results are doubtful; see the notes after them.", "structure": {"cell": {"a": 16.363, "b": 5.648, "c": 5.505, "beta": 90.09}, "sites": [["Bi", "4c", 0.1756, 0, 0.0138], ["W", "2a", 0, 0.5661, 0], ["W", "2b", 0, 0.07, 0.5], ["Sb", "4c", 0.1727, 0.4658, 0.4877], ["O", "4c", 0.0089, 0.3619, 0.7523], ["O", "4c", 0.0082, 0.8689, 0.7466], ["O", "4c", 0.1128, 0.1397, 0.4663], ["O", "4c", 0.1099, 0.6403, 0.0331], ["O", "4c", 0.2447, 0.3163, 0.239], ["O", "4c", 0.2563, 0.8139, 0.2592]], "relaxed_in": "r²SCAN", "starting_structure": "a calculated one from the Materials Project"}, "values": {"sites": {"Bi": {"Vzz_1e21_V_per_m2": -46.9, "asymmetry": 0.16, "Vzz_axis": "at 32° to its shortest bond (to O)", "isotope": "209Bi", "quadrupole_coupling_size_MHz": 479, "highest_NQR_line_MHz": 79.6}, "W1": {"Vzz_1e21_V_per_m2": -46.5, "asymmetry": 0.16}, "W2": {"Vzz_1e21_V_per_m2": -24.4, "asymmetry": 0.46}, "Sb": {"Vzz_1e21_V_per_m2": -41.6, "asymmetry": 0.35, "isotope": "121Sb", "quadrupole_coupling_size_MHz": 546, "highest_NQR_line_MHz": 160}, "O1": {"Vzz_1e21_V_per_m2": 3.62, "asymmetry": 0.75, "isotope": "17O", "quadrupole_coupling_size_MHz": 2.24, "highest_NQR_line_MHz": 0.618}, "O2": {"Vzz_1e21_V_per_m2": 2.46, "asymmetry": 0.08, "isotope": "17O", "quadrupole_coupling_size_MHz": 1.52, "highest_NQR_line_MHz": 0.455}, "O3": {"Vzz_1e21_V_per_m2": 4.22, "asymmetry": 0.63, "isotope": "17O", "quadrupole_coupling_size_MHz": 2.61, "highest_NQR_line_MHz": 0.734}, "O4": {"Vzz_1e21_V_per_m2": 2.1, "asymmetry": 0.87, "isotope": "17O", "quadrupole_coupling_size_MHz": 1.3, "highest_NQR_line_MHz": 0.351}, "O5": {"Vzz_1e21_V_per_m2": 7.0, "asymmetry": 0.86, "isotope": "17O", "quadrupole_coupling_size_MHz": 4.33, "highest_NQR_line_MHz": 1.17}, "O6": {"Vzz_1e21_V_per_m2": 6.94, "asymmetry": 0.76, "isotope": "17O", "quadrupole_coupling_size_MHz": 4.3, "highest_NQR_line_MHz": 1.18}}}, "ground_state": {"method": "r²SCAN", "program": "dft", "energy_above_hull_meV_per_atom": 13, "magnetic_order": "none"}, "notes_on_the_results": {"notes": ["By Löwdin's projections, Bi's p orbital along the axis of Vzz holds 0.61 electrons, and the two across it 0.50 each on average. These counts move charge from anions to cations, so they compare only between sites with like neighbours, and to about 0.03 electron. In our tests an imbalance of under 0.2 electron followed the gradient poorly.", "Where the asymmetry is near 1, Vzz's sign and axis say little.", "The remaining notes are on the crystal's structure and ground state.", "Without spin–orbit coupling, a wide gap in r²SCAN of an oxide of Bi is typically within about 10% of the measured edge of absorption."]}, "run_times": {"this_property": ["r²SCAN single point with electric field gradients (18 atoms, 192 k-points, 800 eV cutoff): 51 s on 16 vCPUs (AMD EPYC).", "r²SCAN single point (18 atoms, 192 k-points): 20 s on 16 vCPUs (AMD EPYC).", "Together these used 19 vCPU-minutes."]}}